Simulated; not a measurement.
{"formula": "Na2CeSb2S6", "space_group": "C2/m", "property": "point defect", "of": {"defect": "F on S's site", "site": ["S", "4i", 0.2452, 0, 0.2719]}, "method": {"name": "r²SCAN+rVV10 supercell at one k-point, searched from several starting structures in PBEsol, corrected for its size, and set against HSE06's band edges", "program": "VASP 6.6.1, with our DFT code for the band edges and the permittivity, and pydefect 0.10.1 for the correction"}, "notes": ["Charges from +1 to −1 were calculated, in a supercell of 55 atoms whose images lie 11.4 Å apart. There, at one mean-value k-point, away from Γ, VASP relaxed eleven defect structures with PBEsol, and then, with r²SCAN+rVV10, the best at each charge that the defect held. A relaxation stops, often at its first step in the second functional, once it is predicted to gain under 4 meV more in the first or 8 meV in the second, and that gain is counted. One that runs out of steps may have up to 50 meV left. The size correction (after Kumagai and Oba) uses a static permittivity of 8 to 81 by axis. Of two sites it is on the one that is lowest at a charge of +1, by 0.29 eV in PBEsol. Its other charges were started only there, and on another site its levels may differ.", "Only the nearest neighbours are listed, so longer bonds may be left out.", "The remaining notes are on the crystal's structure and ground state.", "r²SCAN leaves the 4f electron of trivalent Ce at the Fermi level, which can make an insulator a metal. A partly filled 4f shell has several states in r²SCAN, and a calculation can end in one that is up to 0.1 eV per atom above the lowest.", "Without spin–orbit coupling, a narrow gap in r²SCAN+rVV10 of a compound of Sb, Te, Hg or Tl can be too wide as well as too narrow."], "caution": "Some of these results are doubtful; see the notes after them.", "structure": {"cell": {"a": 6.912, "b": 11.99, "c": 6.978, "beta": 109.97}, "sites": [["Na", "4g", 0, 0.1684, 0], ["Ce", "2c", 0, 0, 0.5], ["Sb", "4h", 0, 0.3308, 0.5], ["S", "4i", 0.2452, 0, 0.2719], ["S", "8j", 0.2408, 0.17, 0.7259]], "relaxed_in": "r²SCAN+rVV10", "starting_structure": "a calculated one from the Alexandria database"}, "values": {"stable_charges": null, "transition_levels": null, "formation_energy_with_fermi_level_at_valence_band_top_eV": null, "formation_energy_with_fermi_level_in_mid_gap_eV": null}, "ground_state": {"method": "r²SCAN+rVV10", "program": "our DFT code", "energy_above_hull_meV_per_atom": 65, "magnetic_order": "none"}, "notes_on_the_results": {"notes": ["The band edges are HSE06's, by our DFT code, 1.5 eV apart. Aligned by the mean electrostatic potential, HSE06's valence-band top lies 0.17 eV below r²SCAN+rVV10's, and its conduction-band bottom 0.67 eV above r²SCAN+rVV10's, whose gap is 0.63 eV with the supercell's settings. These values leave out spin–orbit coupling, which narrows the ground state's gap by 0.10 eV. Unless it is said below, a deep level stays put while those edges move, so its depth changes by that edge's shift.", "The defect's levels aren't settled, since at a charge of 0 and −1 a run didn't finish or didn't settle.", "The study goes on without counting those runs of the defect, so none of the numbers below is settled. That leaves no calculated state at a charge of −1, though one there may be stable. It may lie far lower, so any formation energy below may be far too high, and any charge beyond those that were calculated is a guess. As the Fermi level rises through the gap, the defect's charge goes from +1 to 0. (+1/0) lies 0.98 eV above the valence-band top and 0.50 eV below the conduction-band bottom: its electron traps itself on a single Ce (one with 1 F and 5 S neighbours). That comes from the closed shell's own orbital, counted from the band edge, which avoids the self-interaction that spreads such a carrier. This level moves with that edge, so HSE06's shift is no part of its depth.", "At a charge of +1, it has 1 Ce at 2.22 Å and 2 Na at 2.36 Å, where S had 1 Ce at 2.69 Å, 2 Sb at 2.80 Å and 2 Na at 2.89 Å (of which 2 Sb are now 3.38 Å away), and lies 0.8 Å off the site. At a charge of 0 the defect has the trapped electron. 100% of its orbital is on one Ce. The Ce's bond to F, of 2.22 Å, lengthens by 0.01 Å, and its 5 bonds to S, of 2.70 to 2.77 Å, lengthen by between 0.03 and 0.07 Å.", "Formation energy, not settled: 0.79 eV with the Fermi level in mid-gap (0.05 eV at the valence-band top and 1.03 eV at the conduction-band bottom), under the conditions of growth that favour the defect most, with chemical potentials, counted from the elements at 0 K, of −3.98 eV for F and −0.05 eV for S, in equilibrium with solid CeS₂ from the Materials Project and solid CeSF from the Materials Project. These energies put the crystal 65 meV per atom above its competing phases of other formulas, so it is taken as level with them, which narrows the chemical potentials' range or fixes them.", "At a charge of 0 the defect can capture a hole from the valence-band top, which frees 0.98 eV. Its luminescence isn't settled, since its levels aren't, so these numbers are only for information. The atoms then move, by 1.7 amu^½ Å in mass-weighted distance, and give 0.25 eV to phonons, so the emission peaks at 0.72 eV. Of that relaxation, 0.13 eV is the correction for the cell's size, mostly for the ions' polarisation beyond it. The motion and its forces are only those within the cell. By the forces that set off that motion, the phonons' mean energy is 31 meV, and so the Huang–Rhys factor is 8.1. That makes the band 0.21 eV wide at half its height in the cold, and 0.28 eV at 300 K. The two states' parabolas cross 0.52 eV up, which is the classical barrier to capture without light. Any error in HSE06's gap passes into these energies.", "At a charge of 0 and −1 at least one starting structure didn't settle, or rearranged the whole cell, and is left out. Much of the conduction-band bottom lies on Ce, whose 4f levels r²SCAN+rVV10 misplaces, so the defect's levels are less sure than usual. At a charge of −1 the extra electrons spread widely from each of the search's usual starting structures that settled in PBEsol, whose conduction band lies too low. A DX centre isn't ruled out.", "The remaining notes are on the crystal's structure and ground state.", "Its Ce comes out tetravalent, with no moment, which is doubtful in a compound without N, O, F or Cl: in our tests Ce was trivalent in all 30 such compounds that had a gap and a measured structure, though most of their formulas ask for that. So the real crystal, if it exists, may have moments on Ce, and then a narrower gap or none, whatever the method's usual error."], "on_the_method": {"known_error": "Twenty donors' levels were 0.15 eV from measured ones on average, but the seven deeper than 0.1 eV were 0.4 off and the worst 1.4; formation energies were 0.5 eV off for Schottky and Frenkel pairs, nearly all in halides, and a like calculation of neutral oxygen vacancies was 0.8 eV off."}}, "run_times": {"this_property": ["Our DFT code, r²SCAN single point, 2 runs (11 atoms): 11 s (36 k-points) and 69 s (160 k-points) on 4 vCPUs (Intel Xeon).", "Our DFT code, r²SCAN single point with band energies (11 atoms, 100 k-points, bands at 150 k-points): 18 s on 16 vCPUs (Intel Xeon).", "Our DFT code, r²SCAN single point with band energies, 2 runs (11 atoms): 17 s (80 k-points, bands at 4 k-points) and 19 s (100 k-points, bands at 20 k-points) on 4 vCPUs (Intel Xeon).", "Our DFT code, HSE06 single point (11 atoms, 4×4×4 k-mesh): 2.4 min on 16 vCPUs (Intel Xeon).", "Our DFT code, r²SCAN DFPT Γ-point phonons, permittivity and Born charges with their ground state (11 atoms, 160 k-points, 640-point k-mesh for the field's response in a reduced basis, 1,920-point k-mesh for the sum of the electric susceptibility): 36 min on 16 vCPUs (Intel Xeon).", "pydefect, finite-size charge corrections, 10 runs: 2 to 4 s each on 4 vCPUs, summing to 28 s.", "Its runs, timed or not, include those on the perfect crystal, and any on an element, but not those behind its hull of competing phases."]}}